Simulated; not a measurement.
{"formula": "Ba4Ta3VO12", "space_group": "Im-3m", "property": "magnetic ground state among collinear orders", "method": {"name": "r²SCAN+U (U = 1 eV on V)", "program": "dft", "known_error": "On oxides and halides with a U in our tests, it told rightly whether a magnet has a net moment or is an antiferromagnet in 158 of 184, missed measured ordered moments by 0.3 μB on average, and gave an order to 10 of 11 that really have none. Its competing phases and elements may have used any of our builds. Put on one zero, their energies agreed within 0.13 meV per atom in nine of ten, but about one magnetic run in fifty ended in another state."}, "notes": ["The moments are spins alone, and a site's is that within a sphere whose radius is about 0.4 of its atom's shortest bond.", "The values with spin–orbit coupling rest on a further run, with no atom moved and the spins started along c. All the others leave it out."], "caution": "Some of these results are doubtful; see the notes after them.", "structure": {"cell": {"a": 8.18}, "sites": [["Ba", "8c", 0.25, 0.25, 0.25], ["Ta", "6b", 0, 0.5, 0.5], ["V", "2a", 0, 0, 0], ["O", "12d", 0.25, 0, 0.5], ["O", "12e", 0.2597, 0, 0]], "relaxed_in": "r²SCAN+U (U = 1 eV on V)", "starting_structure": "a calculated one from the Alexandria database"}, "values": {"magnetic_order": "ferromagnetic", "kind_of_order_is_decided_in_this_method": true, "net_moment_μB_per_formula_unit": 2.0, "magnetisation_T": 0.085, "site_moments_μB": {"Ta": -0.08, "V": 2.03}, "spin_polarisation_at_fermi_level_percent": -100, "whole_band_gap_of_the_insulating_spin_eV": 1.37, "with_spin_orbit": {"sizes_of_spin_moments_μB": {"V": 2.03}, "net_spin_moment_μB_per_formula_unit": 2.05}, "without_it_on_the_same_k_points": {"sizes_of_spin_moments_μB": {"V": 2.03}, "net_spin_moment_μB_per_formula_unit": 2.0}, "list_of_orders": [{"order": "parallel spins", "energy_meV_per_magnetic_atom": 0}, {"order": "spins opposed in all of the V–V pairs at 7.08 Å", "energy_meV_per_magnetic_atom": 13.1}, {"order": "spins opposed in 1/4 of the V–V pairs at 7.08 Å", "energy_meV_per_magnetic_atom": 45}, {"order": "spins opposed in half of the V–V pairs at 7.08 Å", "energy_meV_per_magnetic_atom": 131}]}, "ground_state": {"method": "r²SCAN+U", "program": "dft", "energy_above_hull_meV_per_atom": 29}, "notes_on_the_results": {"notes": ["By their coarse meshes of k-points, the list's energies can be several meV off.", "The polarisation is averaged over about 0.1 eV, and is negative since it favours the minority spin.", "This is the lowest state found from nine collinear starts. The list's distances and energies, per V, are from rougher runs with fewer k-points, on the structure relaxed from parallel spins. With the full k-points, and relaxed only where that promised a gain, the best other state lies 9.0 meV per V higher. The list leaves out the state without moments, which lies at +1922.", "The V ions lie on a symmetry axis and, by a rough count from the net moment, may have their d level partly filled. Uniform strains that split it led to no clearly lower state, but no run started from a Jahn–Teller distortion that alternates from ion to ion. So r²SCAN+U could have missed a gap that needs such a distortion, or an order of the orbitals or charges.", "The electrons with a U may settle in several states, and this is the lowest that a search found in this cell.", "The ground state's Fermi level lies about 0.6 eV above a gap of about 0.4 eV, with 1 electron between them for every 20 atoms. It is a half-metal, with its gap in the majority spin.", "The crystal comes out as a metal with its U, which suits insulators: a U favours moments, and an order of charges or orbitals that would open a gap can be missed."]}}